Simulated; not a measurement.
{"property": "formation energy and charge levels of a defect in a 2D semiconductor or insulator", "host": "monolayer MoTe₂ (2H)", "formula": "MoTe2", "defect": "an adatom of Rb", "symbol": "Rb_ad", "series": ["Adatoms on monolayer MoTe₂, with what is put in changing", "Monolayers with Rb as an adatom, with the host changing"], "method": "Plane-wave PAW DFT in our DFT code, on a free-standing monolayer that repeats only in its plane, with no symmetry and no vibrations. r²SCAN+rVV10 made 85 rough relaxations in a cell of 36 sites at one k-point, from different sites, remade bonds, random moves and net spins, and from the lowest neutral shapes among 120 relaxations in a learned potential. The search had no starts from the learned potential PET-MAD. In 3,051 other cases its starts gave a neutral form over 0.1 eV (4% of a typical gap) below the other first starts' in 1.0%, and such a form of another defect in 2.4%. That test covered only neutral states. r²SCAN+rVV10 relaxed the lowest few at each charge in the main cell of 108 sites at Γ, and HSE06, which has no dispersion here, relaxed the lowest few of those, and each charge's shape at the next. r²SCAN+rVV10 also tried HSE06's lowest. rev-vdW-DF2 relaxed only r²SCAN+rVV10's lowest, or failing that HSE06's. Each of these three functionals has its own lattice, which is held. Forces were brought under 0.025 eV/Å. The charges from −2 to +2 were tried. The screened hybrid is a single point on HSE06's structure. It is r²SCAN with a share of exact exchange that follows the sheet's calculated screening, from 5% at short range to 100% at long range. Spin–orbit coupling is only in the values that name it, which are single points with any moment along the normal. Each listed charge's lowest state in the main cell was tested by our DFT code's search for lower electronic states. A charged cell is corrected to a lone defect by our own form of the dielectric-slab correction (after Komsa and others, Phys. Rev. X 4, 031044), with r²SCAN+rVV10's static polarisabilities and the far atoms' potentials.", "lab_check_and_known_error": "This kind missed its lab check for levels, sites and ionisation energies, and passed it for the type of doping. The levels were measured by tunnelling in Mo and W dichalcogenides on substrates, while these sheets are free, and are themselves uncertain by 0.1 to 0.35 eV. With spin–orbit shifts added, HSE06's one-electron levels missed 21 measured depths by 0.30 eV on average (14% of the gap, against a mark of 10%), mostly by being shallower, and ordered 87% of clearly different pairs rightly. Its charge transition levels missed 12 by 0.29 eV (15%), the screened hybrid's by 0.27 (14%), and both ordered only 55% rightly. HSE06 had the measured type of doping in 24 of 26 cases, and the site, shape or spin in 10 of 14, some of them measured on thicker crystals, and two hosts' ionisation energies missed by 3% on average. Before doubtful measurements were set aside those were 25 of 29, 10 of 15 and, for three hosts, 6%. No formation energy was checked against a measurement. In r²SCAN+rVV10, and mostly in Mo and W dichalcogenides, a cell about twice as large moved formation energies and levels by 0.02 eV on average (under 1% of the mean energy or gap), though a shallow carrier's can move by 0.2. In that functional VASP repeated 49 formation energies to 0.02 eV on average (0.7% of their mean size), and 99 levels to under 0.01 eV (0.3% of the gap). In 59 cases from across this kind, a search with three times the starts found an HSE06 state that was over 0.1 eV lower (4% of a typical gap) at 10 of 195 charges, by up to 0.85 eV, though at none in a Mo or W dichalcogenide.", "definitions": "A defect counts as named while its guests stay near their sites and no other atom leaves its own by most of a bond. Other defects of the same atoms, such as swaps, weren't searched in full. Charge transition levels are thermodynamic, between the lowest shapes and spins found at each charge, and include the weakly screened energy of charging a sheet in vacuum. Of the band gaps, only the screened hybrid's and G₀W₀'s have that energy too, so a level just beyond another method's edge (a negative depth) can be inside a free sheet's gap. The screened hybrid's depths can be a few tenths of an eV too large, as its gap is mostly wider than G₀W₀'s and lacks spin–orbit coupling. A substrate or a dielectric would narrow the gap, and make donors and acceptors shallower. A carrier spreads over the cell if its mean weight on the outer half of the atoms is over 60% of that on all. A charge that is only such a carrier isn't counted, and a method that doesn't hold a charge has no value for its levels. A defect that is positive at mid-gap acts as a donor, and one that is negative as an acceptor, while a neutral one may still be a deep trap. There two charges are given where a level lies within 0.1 eV, and a neutral defect's spread carrier counts as given up. The screening length is 2π times the in-plane polarisability. One-electron levels are Kohn–Sham eigenvalues above that method's valence band, aligned by the far atoms with no charge correction. They're among the ten bands on either side of the last filled one, less those that spread over the cell. Without spin or spin–orbit coupling each holds two electrons. HSE06's solid reservoirs have r²SCAN+rVV10's cells, which are scaled to its own minimum unless they hold layers, chains or molecules. In a limit that is rich in one of the host's elements, the monolayer sets the other's, and no further compound is considered. A method in which the monolayer is unstable against its elements has no such limits. Heights count from the bent sheet, and nearest atoms are in Å from the defect's middle, with z along the normal. Moments are Hirshfeld's. A small v is a vacancy.", "notes": ["Rb_ad(0) has opposed moments in HSE06, which favours them, so it may be a broken-symmetry stand-in for the true spin state. Its largest moment is 0.8 μB there, and 0.2 in r²SCAN+rVV10.", "Rb_ad(-1) is counted, in r²SCAN+rVV10 and the runs that start from it, with a net spin of 2 μB and another shape. There: One Rb lies 2.80 Å beyond the sheet's outer plane of atoms, in a hollow, with 3 Te at 3.52 Å.", "Rb_ad(-1) has opposed moments in HSE06, which favours them, so it may be a broken-symmetry stand-in for the true spin state. Its largest moment is 1.1 μB there, and 0.6 in r²SCAN+rVV10.", "At the charge +2, r²SCAN+rVV10 didn't hold a further hole at the defect.", "In r²SCAN+rVV10 the level to the charge -2 lies well inside the conduction band, and isn't listed.", "In the screened hybrid the charge -1 isn't listed as stable, since it's the lowest only at Fermi levels where the perfect sheet itself traps carriers, or within 0.05 eV of those."], "host_values": {"lattice_constants_Å": {"HSE06": [3.512], "r²SCAN+rVV10": [3.54], "rev-vdW-DF2": [3.538]}, "bonds_in_HSE06_Å": {"Mo–Te": [2.7]}, "band_gap_eV": {"HSE06": 1.57, "screened hybrid": 1.9, "r²SCAN+rVV10": 1.17, "rev-vdW-DF2": 1.11, "r²SCAN+rVV10 with spin–orbit coupling": 1.04, "G₀W₀ from r²SCAN, on HSE06's structure": 1.67}, "valence_band_from_the_vacuum_eV": {"HSE06": -5.22, "screened hybrid": -5.4, "r²SCAN+rVV10": -5.08, "rev-vdW-DF2": -5.08, "r²SCAN+rVV10 with spin–orbit coupling": -4.95}, "static_screening_length_in_r²SCAN+rVV10_Å": 67.6, "carriers_trapped_by_the_perfect_sheet": {"about": "In the same cells and methods, the sheet with no defect was searched for a pair of holes or of electrons that traps itself, from joined atoms and broken bonds, and in HSE06 for a single carrier, from a few distortions. A positive depth means that they are lower trapped than in the band, and a negative one that the state is metastable. No barrier to trapping was calculated, and none of this was checked against a measurement.", "states": [{"carriers": "an electron", "structure_in_HSE06": "No bond is made or broken. The largest moment is 0.78 μB, on Mo.", "transition": "(0/-1)", "below_the_conduction_band_eV": {"HSE06": -0.06, "screened hybrid": 0.02}}, {"carriers": "two electrons", "structure_in_HSE06": "No bond is made or broken. The largest moment is 0.80 μB, on Mo.", "transition": "(0/-2)", "below_the_conduction_band_eV": {"HSE06": -0.33, "screened hybrid": -0.24}}]}, "formation_energy_eV_per_formula_unit": {"HSE06": -1.0, "r²SCAN+rVV10": -0.66, "rev-vdW-DF2": -0.53}}, "formation_energy_when_neutral_eV": {"caution": "Some of these results are doubtful; see the notes after them.", "from bcc Rb": {"HSE06": -0.7, "r²SCAN+rVV10": -0.86, "rev-vdW-DF2": -0.62}, "notes_on_the_results": {"caution": ["The defect overlaps its images, so this value depends on the cell's size. In r²SCAN+rVV10 it moves by +0.13 eV from Γ to the zone's boundary. In r²SCAN+rVV10 and rev-vdW-DF2 a carrier spreads over the cell, unlike in HSE06."]}}, "energy_released_as_the_free_neutral_atom_joins_the_sheet_eV": {"HSE06": 1.44, "r²SCAN+rVV10": 1.68, "rev-vdW-DF2": 1.37}, "charge_with_the_Fermi_level_at_mid_gap": {"HSE06": "+1", "screened hybrid": "+1", "r²SCAN+rVV10": "+1", "rev-vdW-DF2": "+1"}, "charges_stable_within_the_gap": {"HSE06": [1, 0], "screened hybrid": [1, 0]}, "charge_transition_levels": [{"transition": "(+1/0)", "caution": "Some of these results are doubtful; see the notes after them.", "from_the_vacuum_eV": {"HSE06": -4.2, "screened hybrid": -4.12, "r²SCAN+rVV10": -4.2, "rev-vdW-DF2": -4.24, "r²SCAN+rVV10 with spin–orbit coupling": -4.18}, "above_the_valence_band_eV": {"HSE06": 1.01, "screened hybrid": 1.27, "r²SCAN+rVV10": 0.88, "rev-vdW-DF2": 0.84, "r²SCAN+rVV10 with spin–orbit coupling": 0.76}, "below_the_conduction_band_eV": {"HSE06": 0.56, "screened hybrid": 0.63, "r²SCAN+rVV10": 0.29, "rev-vdW-DF2": 0.27, "r²SCAN+rVV10 with spin–orbit coupling": 0.28}, "notes_on_the_results": {"caution": ["The defect overlaps its images, so this value depends on the cell's size. In r²SCAN+rVV10 it moves by +0.13 eV from Γ to the zone's boundary. In r²SCAN+rVV10, rev-vdW-DF2 and r²SCAN+rVV10 with spin–orbit coupling a carrier spreads over the cell, unlike in HSE06."]}}, {"transition": "(0/-1)", "caution": "Some of these results are doubtful; see the notes after them.", "from_the_vacuum_eV": {"HSE06": -3.62, "screened hybrid": -3.55, "r²SCAN+rVV10": -3.63, "rev-vdW-DF2": -3.62, "r²SCAN+rVV10 with spin–orbit coupling": -3.61}, "above_the_valence_band_eV": {"HSE06": 1.59, "screened hybrid": 1.85, "r²SCAN+rVV10": 1.45, "rev-vdW-DF2": 1.46, "r²SCAN+rVV10 with spin–orbit coupling": 1.33}, "below_the_conduction_band_eV": {"HSE06": -0.02, "screened hybrid": 0.05, "r²SCAN+rVV10": -0.27, "rev-vdW-DF2": -0.35, "r²SCAN+rVV10 with spin–orbit coupling": -0.29}, "notes_on_the_results": {"caution": ["In HSE06 and the screened hybrid the perfect sheet's own level for trapped electrons is deeper than this one or within 0.2 eV of it, so in this step the defect holds them little better, if at all. In r²SCAN+rVV10, rev-vdW-DF2 and r²SCAN+rVV10 with spin–orbit coupling a carrier spreads over the cell, unlike in HSE06. At the charge -1, r²SCAN+rVV10 has another shape or spin than HSE06, and rev-vdW-DF2 starts from that."]}}], "agreement_of_the_methods": "HSE06, r²SCAN+rVV10 and rev-vdW-DF2 agree on the sign of the formation energy from the elements, and span 0.24 eV, or 28% of the largest. HSE06, screened hybrid, r²SCAN+rVV10 and rev-vdW-DF2 agree on its charge at mid-gap. From the vacuum, the 4 functionals' (+1/0) levels span 0.12 eV, or 8% of HSE06's gap. From the vacuum, the 4 functionals' (0/-1) levels span 0.08 eV, or 5% of HSE06's gap.", "states": [{"charge": 1, "method": "HSE06", "net_spin_μB": 0, "structure": "One Rb lies 3.10 Å beyond the sheet's outer plane of atoms, in line with a site of Mo along the normal, with 3 Te at 3.73 Å.", "Bader_charges_e": ["Rb +0.90"], "one_electron_levels_in_the_gap_eV": {"HSE06": [], "r²SCAN+rVV10 with spin–orbit coupling": []}, "charge_correction_eV": 0.99, "nearest_atoms": ["Rb 0.00 0.00 4.90", "Te 0.00 2.04 1.78", "Te 1.77 -1.02 1.78", "Te -1.77 -1.02 1.78", "Mo 0.00 0.00 0.01"]}, {"charge": 0, "method": "HSE06", "net_spin_μB": 1, "structure": "One Rb lies 2.91 Å beyond the sheet's outer plane of atoms, in line with a site of Mo along the normal, with 3 Te at 3.57, 3.60 and 3.64 Å.", "largest_moments_μB": ["Mo 0.81", "Mo 0.78", "Mo -0.51", "Mo -0.10", "Mo -0.10", "Mo 0.06", "Mo -0.06"], "Bader_charges_e": ["Rb +0.88"], "one_electron_levels_in_the_gap_eV": {"HSE06": ["0.62: up, filled, 71% on Mo, 29% on Te", "0.13: down, filled, 71% on Mo, 29% on Te"], "r²SCAN+rVV10 with spin–orbit coupling": []}, "nearest_atoms": ["Rb 0.00 0.00 4.71", "Te -1.67 -0.95 1.70", "Te 1.82 -0.92 1.74", "Te 0.06 2.22 1.83", "Mo 0.09 0.27 0.01"], "next_states_found": [{"higher_by_eV": {"HSE06": 0.01}, "net_spin_μB": 1, "structure": "One Rb lies 2.94 Å beyond the sheet's outer plane of atoms, in a hollow, with 3 Te at 3.59 and 3.63 (×2) Å. Its moments are opposed (a broken-symmetry state), so this isn't a true gap between multiplets."}]}, {"charge": -1, "method": "HSE06", "net_spin_μB": 0, "structure": "One Rb lies 2.79 Å beyond the sheet's outer plane of atoms, in line with a site of Mo along the normal, with 3 Te at 3.47 and 3.54 (×2) Å.", "largest_moments_μB": ["Mo 1.08", "Mo -0.86", "Mo 0.80", "Mo -0.62", "Mo -0.58", "Mo -0.14", "Mo 0.10"], "Bader_charges_e": ["Rb +0.85"], "one_electron_levels_in_the_gap_eV": {"HSE06": ["0.19: up, filled, 70% on Mo, 30% on Te", "0.60: up, filled, 70% on Mo, 30% on Te", "0.16: down, filled, 70% on Mo, 30% on Te", "0.75: down, filled, 70% on Mo, 29% on Te"], "r²SCAN+rVV10 with spin–orbit coupling": ["0.47: filled", "0.69: filled", "0.73: filled"]}, "charge_correction_eV": 0.38, "nearest_atoms": ["Rb 0.00 0.00 4.58", "Te 1.62 -0.94 1.66", "Te -1.91 -0.93 1.74", "Te -0.15 2.25 1.84", "Mo -0.21 0.30 0.01"], "next_states_found": [{"higher_by_eV": {"HSE06": 0.02}, "net_spin_μB": 0, "structure": "One Rb lies 2.81 Å beyond the sheet's outer plane of atoms, in a hollow, with 3 Te at 3.48, 3.55 and 3.57 Å. Its moments are opposed (a broken-symmetry state), so this isn't a true gap between multiplets."}, {"higher_by_eV": {"HSE06": 0.29}, "net_spin_μB": 0, "structure": "One Rb lies 2.80 Å beyond the sheet's outer plane of atoms, in line with a site of Mo along the normal, with 3 Te at 3.51 (×2) and 3.55 Å."}]}], "lowest_neutral_shapes_of_the_search": [{"method": "r²SCAN+rVV10, roughly, in the small cell", "above_the_lowest_eV": 0.0, "net_spin_μB": 1, "structure": "One Rb lies 2.82 Å beyond the sheet's outer plane of atoms, in line with a site of Mo along the normal, with 3 Te at 3.52 (×2) and 3.56 Å."}, {"method": "r²SCAN+rVV10, roughly, in the small cell", "above_the_lowest_eV": 0.04, "net_spin_μB": 1, "structure": "One Rb lies 2.86 Å beyond the sheet's outer plane of atoms, in a hollow, with 3 Te at 3.53, 3.55 and 3.57 Å."}], "run_times": ["r²SCAN+rVV10 single point in our DFT code (36 atoms): 14 s on 4 vCPUs (AMD EPYC).", "r²SCAN+rVV10 rough relaxations of the search, up to eight in turn, in our DFT code, 20 runs (37 atoms): 51 to 12,839 s each on 4 vCPUs (AMD EPYC 9755).", "relaxations with a learned potential, and not DFT (37 atoms): 7 s on one shared H100.", "r²SCAN+rVV10 single point in our DFT code, 5 runs (108 to 109 atoms): 43 to 302 s each on 16 vCPUs (AMD EPYC, AMD EPYC 9755).", "r²SCAN+rVV10 relaxation in our DFT code, 14 runs (109 atoms): 132 to 1,978 s each on 16 vCPUs (AMD EPYC 9755, Intel Xeon 6975P-C).", "HSE06 single point in our DFT code (108 atoms): 14 s on one H100.", "HSE06 relaxation in our DFT code, 11 runs (109 atoms): 13 to 59 s each on one H100.", "HSE06 search for a lower electronic state in our DFT code, 5 runs (109 atoms): 52 to 309 s each on one H100.", "r²SCAN+rVV10 search for a lower electronic state in our DFT code, 5 runs (109 atoms): 850 to 2,920 s each on 16 vCPUs (AMD EPYC 9755, Intel Xeon Platinum 8488C).", "screened hybrid single point in our DFT code (108 atoms): 31 s on one H200.", "screened hybrid single point with a search for a lower electronic state in our DFT code, 3 runs (109 atoms): 49 to 158 s each on one H100.", "rev-vdW-DF2 single point in our DFT code (108 atoms): 26 s on 16 vCPUs (AMD EPYC).", "rev-vdW-DF2 relaxation with a search for a lower electronic state in our DFT code, 3 runs (109 atoms): 145 to 473 s each on 16 vCPUs (AMD EPYC 9755).", "r²SCAN+rVV10 spin–orbit single point in our DFT code (108 atoms): 15 s on one H200.", "r²SCAN+rVV10 spin–orbit single point with a search for a lower electronic state in our DFT code, 3 runs (109 atoms): 28 to 65 s each on one H100."]}